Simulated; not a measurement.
{"material": "amorphous SiO₂/largely crystalline HfO₂ with an oxide layer of 50% La and 50% Pa", "family": "dipole layers between amorphous silica and largely crystalline hafnia", "design": {"dopant": "La", "codopant": "Pa", "share": 50}, "added_cations_1e14_per_cm2": {"La": 3.63, "Pa": 3.63}, "method": "Learned potentials made this structure. NEP89 quenched the two films, and PET-MAD relaxed them, and then, with every mass set to 25 u, melted the middle of the stack at 5000 K, held it at 3200 K for 4.5 ps, cooled it to 1400 K in 9 ps and then to 100 K, and relaxed it. r²SCAN at 500 eV (PAW, Γ point, dipole correction) then relaxed it for up to 12 steps, towards 0.12 eV/Å. Atoms tagged 0 stayed where the potentials put them, and those tagged 2 moved as one body. The undoped stacks' and crystalline oxides' values were calculated beforehand in the DFT code, with the same PAW files. A threshold shift is the vacuum step of a blank, which is the same stack with a layer of HfO₂, less this stack's.", "check_against_measurements": "This method missed its check: for six elements, differences between mean shifts were 0.32 V off, where 0.25 was allowed and predicting no change gives 0.44. That supports a large change's direction, and not its size. The other quantities are unchecked. No measured shift was compared for Pa.", "limits": "There is no silicon channel, gate metal or fixed charge, and the layer was put at the interface by hand. The potentials have no explicit long-range electrostatics. PET-MAD's energies favour large dipoles more than r²SCAN's do, so it probably exaggerates differences between layers. The slab's free faces can set its gap. The melt's height is fixed by an assumed volume for each oxide, which the added thickness mostly repeats.", "note": "This is one small glass. Its step scatters from glass to glass by 0.6 to 1.2 V, depending on the layer, so only the mean of many is a prediction. A state's shares are as the DFT code divides it among the atoms, and another division would give other shares.", "zero_of_the_shifts": "The blank only adds HfO₂ to HfO₂, which should shift nothing, yet its vacuum step lies 0.26 ± 0.05 V from that of the stack with no layer, for an unknown cause. So the zero of these shifts is unsure by about that much, and those from the blank were mostly more negative than the measured ones.", "threshold_shift_of_all_cells_V": {"mean": -0.387, "standard_error": 0.07, "cells": 128, "mean_from_the_stack_with_no_layer": -0.122}, "r2SCAN": {"vacuum_step_hafnia_less_silica_eV": 0.405, "slab_gap_eV": 2.461, "highest_filled_state_shares": {"O": 0.93, "Si": 0.0, "Hf": 0.06, "Pa": 0.0, "La": 0.0}, "lowest_empty_state_shares": {"O": 0.1, "Si": 0.0, "Hf": 0.01, "Pa": 0.89, "La": 0.0}, "threshold_shift_V": -1.37, "largest_force_left_eV_per_angstrom": 1.015, "dopants": {"La": {"effective_coordination_number": 4.45, "oxygen_bond_angstrom": 2.37, "share_of_its_oxygens_on_Si": 0.78, "share_of_its_oxygens_on_Hf": 0.28}, "Pa": {"effective_coordination_number": 6.39, "oxygen_bond_angstrom": 2.218, "share_of_its_oxygens_on_Si": 0.17, "share_of_its_oxygens_on_Hf": 0.87}}, "Si_O_Si_bridges": 40, "oxygens_on_one_Si": 16, "O_O_bonds": 0}, "HSE06_on_that_structure": {"vacuum_step_hafnia_less_silica_eV": 0.396, "slab_gap_eV": 3.868}, "structure_from_the_learned_potentials": {"cell_angstrom": [10.5, 10.5, 30.0], "elements": "O Si Si Si O O O Si O O O O O O O Si O O Si Si O O Si O O Si O O Si O Si O Si O Si O O O Si O O O O O Si Si O O O Si O O O O Si O O Si O O O O O Si O Si O Si Si Si O O O O Hf O O O Hf Hf O Hf O Hf Hf O O Hf O O O O Hf O O O O Hf Hf O O O Hf O O Hf O O O O Hf O Hf Hf O O Hf Hf Hf O O O O O O O O O Hf O O Hf Hf Hf Hf O O O O Hf O O O O O Pa La La O O O O La O O O O O Pa La O O O O O Pa O Pa", "tags": "000101011001010100111011011100010111100000010000100101010111101011000101121212111112222212121112122222221121222112121211212212111121221211222111111111111111111111111111", "positions_angstrom": [[7.743, 0.365, 5.703], [9.655, 6.299, 8.322], [7.18, 1.645, 6.578], [8.606, 5.35, 11.004], [1.966, 5.513, 5.905], [2.454, 3.371, 9.807], [10.245, 7.582, 7.536], [2.547, 9.647, 10.455], [4.929, 9.663, 13.383], [6.762, 8.245, 5.508], [7.498, 1.3, 8.156], [8.526, 6.344, 12.295], [8.402, 5.485, 7.671], [1.307, 9.446, 11.516], [0.429, 5.288, 8.243], [4.519, 10.056, 14.853], [3.124, 0.401, 6.929], [3.268, 7.054, 7.667], [2.164, 6.435, 13.156], [7.957, 1.37, 13.698], [9.537, 4.033, 11.519], [9.973, 4.476, 5.951], [4.364, 7.177, 11.202], [5.746, 7.322, 11.946], [5.882, 6.712, 7.496], [9.812, 6.742, 13.203], [2.844, 0.761, 10.565], [7.28, 10.33, 10.253], [1.796, 0.036, 7.799], [5.55, 1.588, 6.378], [4.544, 6.226, 8.254], [3.242, 6.291, 11.98], [3.195, 3.532, 8.346], [9.267, 6.374, 9.891], [10.388, 2.843, 12.303], [0.583, 2.078, 11.062], [7.312, 4.549, 10.524], [1.057, 1.199, 8.694], [6.973, 10.341, 8.705], [4.412, 6.795, 5.369], [4.245, 4.676, 7.871], [9.366, 8.758, 5.517], [4.045, 2.17, 8.454], [7.987, 10.336, 14.27], [7.913, 9.271, 6.097], [8.308, 4.665, 6.274], [7.144, 5.593, 5.47], [2.264, 9.379, 8.845], [6.77, 1.434, 12.579], [2.872, 6.86, 6.089], [5.365, 10.351, 8.347], [4.62, 6.382, 9.819], [7.734, 9.245, 7.746], [3.758, 8.67, 10.85], [6.051, 6.814, 5.884], [9.207, 1.728, 12.622], [7.751, 3.126, 6.248], [0.968, 9.119, 13.083], [5.598, 9.434, 15.974], [2.537, 5.59, 14.459], [0.67, 6.043, 12.629], [1.903, 3.441, 7.334], [9.983, 8.375, 13.089], [0.908, 4.65, 6.811], [2.221, 4.581, 16.805], [3.391, 5.214, 15.806], [0.64, 10.018, 6.828], [0.274, 8.526, 6.337], [4.538, 0.976, 7.496], [1.779, 1.887, 10.027], [1.712, 7.989, 5.699], [3.249, 9.269, 15.556], [3.574, 4.123, 20.609], [2.177, 5.89, 22.81], [8.803, 2.418, 16.707], [10.15, 2.395, 22.603], [8.788, 0.671, 20.719], [2.178, 9.391, 22.813], [4.663, 2.265, 20.537], [4.618, 5.963, 20.541], [9.531, 6.242, 14.696], [9.913, 5.947, 20.535], [2.088, 7.906, 17.202], [3.644, 9.39, 24.21], [6.308, 0.647, 23.108], [7.423, 2.398, 22.811], [4.896, 5.896, 22.626], [6.308, 7.644, 23.109], [8.605, 5.906, 18.827], [4.939, 0.644, 24.583], [0.867, 4.297, 20.877], [7.754, 4.147, 24.627], [9.765, 9.514, 20.453], [8.75, 7.67, 20.653], [7.174, 3.765, 17.06], [7.421, 9.396, 22.813], [3.452, 0.612, 20.592], [3.644, 2.389, 24.21], [8.9, 2.395, 24.191], [10.193, 7.645, 24.558], [7.752, 0.648, 24.626], [10.149, 5.894, 22.603], [3.642, 5.89, 24.208], [4.895, 9.395, 22.627], [0.597, 6.138, 18.808], [9.866, 2.29, 20.507], [2.496, 7.639, 24.626], [0.779, 7.622, 20.95], [2.496, 4.14, 24.626], [4.939, 7.641, 24.583], [1.064, 0.64, 23.091], [0.717, 9.483, 18.94], [4.773, 9.421, 20.439], [1.064, 4.14, 23.088], [0.817, 0.652, 20.91], [2.495, 0.639, 24.631], [2.032, 0.668, 19.141], [8.9, 5.894, 24.191], [2.0, 7.78, 19.308], [5.908, 0.572, 20.999], [10.194, 4.142, 24.559], [7.278, 0.962, 16.974], [10.191, 0.644, 24.559], [4.939, 4.143, 24.584], [6.078, 7.688, 20.949], [4.896, 2.397, 22.627], [5.914, 2.421, 19.017], [8.014, 2.483, 14.829], [7.292, 7.579, 19.175], [3.343, 9.41, 18.765], [2.178, 2.388, 22.812], [4.224, 8.266, 17.097], [1.063, 7.641, 23.088], [8.899, 9.394, 24.191], [1.257, 9.571, 16.237], [7.422, 5.895, 22.811], [3.517, 7.761, 20.746], [8.445, 9.291, 18.712], [7.754, 7.644, 24.625], [6.308, 4.146, 23.109], [10.149, 9.394, 22.603], [3.382, 2.371, 18.669], [0.822, 2.382, 19.004], [9.812, 0.601, 16.448], [5.971, 5.9, 19.031], [9.696, 6.238, 16.801], [6.831, 9.187, 12.383], [7.653, 2.32, 10.72], [2.027, 7.99, 13.58], [8.84, 4.153, 20.773], [6.031, 4.152, 21.025], [0.818, 3.124, 13.535], [2.125, 2.385, 15.223], [8.775, 2.528, 18.75], [1.947, 0.742, 17.015], [7.751, 7.428, 16.965], [4.165, 1.128, 15.03], [1.05, 10.245, 14.24], [7.276, 4.067, 19.175], [5.343, 2.295, 16.748], [4.129, 3.817, 15.451], [3.215, 6.067, 18.975], [4.304, 6.426, 16.333], [10.078, 8.374, 16.313], [9.918, 4.194, 16.709], [2.071, 4.19, 18.994], [5.666, 8.693, 18.608], [8.149, 9.621, 16.577]]}, "structure_after_r2SCAN": {"cell_angstrom": [10.5, 10.5, 30.0], "elements": "O Si Si Si O O O Si O O O O O O O Si O O Si Si O O Si O O Si O O Si O Si O Si O Si O O O Si O O O O O Si Si O O O Si O O O O Si O O Si O O O O O Si O Si O Si Si Si O O O O Hf O O O Hf Hf O Hf O Hf Hf O O Hf O O O O Hf O O O O Hf Hf O O O Hf O O Hf O O O O Hf O Hf Hf O O Hf Hf Hf O O O O O O O O O Hf O O Hf Hf Hf Hf O O O O Hf O O O O O Pa La La O O O O La O O O O O Pa La O O O O O Pa O Pa", "tags": "000101011001010100111011011100010111100000010000100101010111101011000101121212111112222212121112122222221121222112121211212212111121221211222111111111111111111111111111", "positions_angstrom": [[7.743, 0.365, 5.703], [9.655, 6.299, 8.322], [7.18, 1.645, 6.578], [8.661, 5.411, 10.973], [1.966, 5.513, 5.905], [2.449, 3.395, 9.793], [10.245, 7.582, 7.536], [2.539, 9.709, 10.445], [4.641, 10.336, 13.228], [6.762, 8.245, 5.508], [7.498, 1.3, 8.156], [8.478, 6.37, 12.257], [8.402, 5.485, 7.671], [1.25, 9.558, 11.432], [0.429, 5.288, 8.243], [4.313, 10.728, 14.741], [3.124, 0.401, 6.929], [3.268, 7.054, 7.667], [2.101, 6.664, 13.144], [8.071, 1.72, 13.755], [9.696, 4.171, 11.424], [9.973, 4.476, 5.951], [4.318, 7.272, 11.204], [5.605, 7.509, 12.086], [5.882, 6.712, 7.496], [9.693, 6.899, 13.178], [2.882, 0.814, 10.519], [7.236, 10.359, 10.265], [1.796, 0.036, 7.799], [5.55, 1.588, 6.378], [4.544, 6.226, 8.254], [3.086, 6.47, 11.889], [3.195, 3.532, 8.346], [9.29, 6.461, 9.869], [10.526, 3.018, 12.293], [0.594, 2.099, 11.063], [7.416, 4.558, 10.443], [1.057, 1.199, 8.694], [6.973, 10.341, 8.705], [4.412, 6.795, 5.369], [4.245, 4.676, 7.871], [9.366, 8.758, 5.517], [4.045, 2.17, 8.454], [7.935, 10.686, 14.294], [7.913, 9.271, 6.097], [8.308, 4.665, 6.274], [7.144, 5.593, 5.47], [2.264, 9.379, 8.845], [6.883, 1.825, 12.626], [2.872, 6.86, 6.089], [5.365, 10.351, 8.347], [4.647, 6.458, 9.823], [7.734, 9.245, 7.746], [3.782, 8.781, 10.825], [6.051, 6.814, 5.884], [9.329, 1.975, 12.725], [7.751, 3.126, 6.248], [0.834, 9.288, 13.0], [5.461, 10.151, 15.828], [2.687, 5.93, 14.434], [0.594, 6.165, 12.785], [1.903, 3.441, 7.334], [9.876, 8.502, 12.928], [0.908, 4.65, 6.811], [2.331, 5.204, 16.805], [3.482, 5.878, 15.851], [0.64, 10.018, 6.828], [0.274, 8.526, 6.337], [4.538, 0.976, 7.496], [1.78, 1.909, 10.02], [1.712, 7.989, 5.699], [3.037, 9.991, 15.435], [3.302, 4.789, 20.51], [1.936, 6.539, 22.722], [9.048, 2.913, 16.926], [9.909, 3.044, 22.516], [8.555, 1.237, 20.691], [1.937, 10.04, 22.725], [4.406, 2.932, 20.366], [4.304, 6.631, 20.465], [9.248, 6.563, 14.682], [9.657, 6.569, 20.464], [1.94, 8.577, 17.102], [3.403, 10.038, 24.123], [6.067, 1.295, 23.021], [7.182, 3.046, 22.723], [4.655, 6.544, 22.539], [6.067, 8.293, 23.021], [8.307, 6.527, 18.839], [4.698, 1.292, 24.495], [0.602, 4.901, 20.775], [7.513, 4.795, 24.54], [9.535, 10.09, 20.392], [8.478, 8.268, 20.668], [7.612, 4.644, 16.942], [7.18, 10.045, 22.726], [3.199, 1.262, 20.521], [3.403, 3.038, 24.123], [8.66, 3.043, 24.104], [9.952, 8.294, 24.47], [7.511, 1.296, 24.538], [9.908, 6.543, 22.516], [3.402, 6.538, 24.121], [4.654, 10.044, 22.54], [0.296, 6.694, 18.664], [9.607, 2.868, 20.452], [2.255, 8.288, 24.539], [0.525, 8.233, 20.837], [2.255, 4.788, 24.539], [4.698, 8.29, 24.496], [0.823, 1.289, 23.004], [0.479, 10.099, 18.865], [4.508, 10.112, 20.367], [0.823, 4.788, 23.001], [0.583, 1.31, 20.82], [2.254, 1.288, 24.544], [1.761, 1.301, 19.045], [8.66, 6.542, 24.103], [1.75, 8.403, 19.182], [5.663, 1.286, 20.832], [9.953, 4.79, 24.472], [7.315, 1.482, 17.043], [9.95, 1.293, 24.471], [4.698, 4.792, 24.497], [5.798, 8.355, 20.885], [4.656, 3.045, 22.54], [5.516, 3.28, 18.619], [8.15, 2.85, 14.896], [7.004, 8.194, 19.203], [3.109, 10.063, 18.711], [1.937, 3.037, 22.725], [4.035, 9.05, 17.024], [0.822, 8.29, 23.001], [8.658, 10.043, 24.103], [0.964, 10.106, 16.146], [7.182, 6.544, 22.724], [3.249, 8.426, 20.65], [8.244, 9.803, 18.685], [7.513, 8.293, 24.538], [6.067, 4.794, 23.022], [9.908, 10.043, 22.516], [2.963, 3.02, 18.728], [0.402, 2.94, 18.787], [9.743, 0.992, 16.446], [5.706, 6.534, 19.013], [9.143, 6.568, 16.766], [6.537, 9.505, 12.494], [7.844, 2.379, 10.681], [1.946, 8.225, 13.528], [8.578, 4.774, 20.672], [5.78, 4.679, 20.907], [1.015, 3.334, 13.454], [2.155, 3.12, 15.42], [8.387, 3.042, 18.802], [1.758, 1.301, 16.898], [7.448, 7.912, 16.928], [4.119, 1.838, 14.937], [0.76, 10.452, 14.094], [6.994, 4.685, 19.137], [5.796, 3.002, 16.118], [4.401, 4.584, 15.624], [2.918, 6.706, 18.926], [4.239, 7.222, 16.266], [9.809, 8.744, 16.321], [10.208, 4.566, 16.651], [1.771, 4.827, 18.924], [5.473, 9.386, 18.523], [7.984, 10.103, 16.583]]}, "run_times": ["melt and quench of 2 cells with the learned potential PET-MAD, 64 runs (168 atoms): 1,933 to 6,230 s each on 4 vCPUs (AMD EPYC, Intel Xeon).", "r²SCAN relaxation, 128 runs (168 atoms): 371 to 2,107 s each on 16 vCPUs (AMD EPYC, Intel Xeon).", "HSE06 single point, 4 runs (168 atoms): 621 to 896 s each on 16 vCPUs (AMD EPYC, Intel Xeon)."]}